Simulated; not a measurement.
{"formula": "CaSc2Se4", "space_group": "Fd-3m", "property": "band gap", "method": {"name": "HSE06, without phonons or spin–orbit coupling, but for the values that name the coupling", "program": "dft", "known_error": "In our tests on 150 semiconductors to which it gave 1 to 4 eV, HSE06 missed the measured gap by 0.3 eV on average, and was up to about 1 eV too narrow in ionic ones."}, "notes": ["The change that spin–orbit coupling makes to the gap is from HSE06 made self-consistent with it.", "In our tests on 16 gaps under 4 eV, HSE06 with the coupling was 0.2 eV narrower than measured on average, and it can be 1 eV narrower in an ionic crystal."], "caution": "The crystal's structure or ground state is in some doubt; see the notes after the results.", "values": {"band_gap_eV": 2.61, "gap_type": "direct", "valence_top_at": "Γ", "conduction_bottom_at": "Γ", "least_direct_gap_eV": 2.61, "band_gap_with_spin_orbit_eV": 2.47, "least_direct_gap_with_spin_orbit_eV": 2.47}, "structure": {"origin_choice": 2, "cell": {"a": 11.49}, "sites": [["Ca", "8a", 0.125, 0.125, 0.125], ["Sc", "16d", 0.5, 0.5, 0.5], ["Se", "32e", 0.2636, 0.2636, 0.2636]], "relaxed_in": "r²SCAN+rVV10", "starting_structure": "a calculated one from the Open Quantum Materials Database"}, "ground_state": {"method": "r²SCAN+rVV10", "program": "dft", "energy_above_hull_meV_per_atom": 105, "band_gap_eV": 1.97, "magnetic_order": "none"}, "notes_on_the_results": {"notes": ["The remaining notes are on the crystal's structure and ground state.", "Another structure of this formula, one built by analogy with a form of CaSc₂S₄, in space group Pnma, lies 97 meV per atom below the crystal."]}, "run_times": {"this_property": ["HSE06 single point with band energies (14 atoms, 3×3×3 k-mesh, bands at 3 k-points): 46 s on 16 vCPUs (Intel Xeon).", "r²SCAN+SOC single point with band energies (14 atoms, 16 k-points, with a search for the band edges over many further k-points): 12 s on 16 vCPUs (Intel Xeon).", "HSE06+SOC single point (14 atoms, 3×3×3 k-mesh): 76 s on 32 vCPUs (Intel Xeon).", "r²SCAN single point, 2 runs (14 atoms): 9 s (3×3×3 k-mesh) and 16 s (5×5×5 k-mesh) on 4 vCPUs (Intel Xeon).", "r²SCAN single point with band energies, 2 runs (14 atoms, 3×3×3 k-mesh): 14 s (bands at 2 k-points) and 31 s (bands at 22 k-points) on 4 vCPUs (Intel Xeon).", "Together these used 61 vCPU-minutes."]}}